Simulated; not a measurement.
{"formula": "Ti6InSb", "space_group": "Amm2", "property": "magnetic ground state among collinear orders", "method": {"name": "r²SCAN", "program": "dft", "known_error": "On metals with no moment on V to Ni or in an f shell in our tests, it told rightly whether a magnet has a net moment or is an antiferromagnet in 4 of 7, gave moments to 7 of 18 that have no magnetic order, and made weak magnets' moments several times too large. Its competing phases and elements may have used any of our builds. Put on one zero, their energies agreed within 0.13 meV per atom in nine of ten, but about one magnetic run in fifty ended in another state."}, "notes": ["The moments are spins alone, and a site's is that within a sphere whose radius is about 0.4 of its atom's shortest bond.", "A label such as Ti1 counts that element's sites, in the structure's order.", "The values with spin–orbit coupling rest on a further run, with no atom moved and the spins started along c. All the others leave it out.", "r²SCAN can give a metal moments that are too large, or that the real one lacks, and can choose the wrong order."], "caution": "Some of these results are doubtful; see the notes after them.", "values": {"magnetic_order": "antiferromagnetic", "kind_of_order_is_decided_in_this_method": true, "net_moment_μB_per_formula_unit": 0.0, "site_moments_μB": {"Ti1": [0.94, -0.94], "Ti2": [0.92, -0.92], "Ti3": [0.11, -0.11], "Ti4": [0.33, -0.33]}, "with_spin_orbit": {"sizes_of_spin_moments_μB": {"Ti": {"from": 0.09, "to": 0.94}}}, "without_it_on_the_same_k_points": {"sizes_of_spin_moments_μB": {"Ti": {"from": 0.09, "to": 0.94}}}, "list_of_orders": [{"order": "parallel spins", "energy_meV_per_magnetic_atom": 0}, {"order": "the ground state's order (spins opposed in none of the Ti2–Ti4 pairs at 2.77 Å, none of the Ti1–Ti4 pairs at 2.87 Å and all of the Ti2–Ti4 pairs at 3.04 Å)", "energy_meV_per_magnetic_atom": 10.4}, {"order": "spins opposed in none of the Ti2–Ti4 pairs at 2.77 Å, none of the Ti2–Ti3 pairs at 2.87 Å, none of the Ti1–Ti4 pairs at 2.87 Å, half of the Ti1–Ti3 pairs at 3.00 Å and half of the Ti2–Ti4 pairs at 3.04 Å", "energy_meV_per_magnetic_atom": 20}, {"order": "spins opposed in all of the Ti2–Ti4 pairs at 2.77 Å, none of the Ti2–Ti3 pairs at 2.87 Å, none of the Ti1–Ti4 pairs at 2.87 Å, none of the Ti1–Ti3 pairs at 3.00 Å and none of the Ti2–Ti4 pairs at 3.04 Å (0.2 to 0.9 μB on Ti)", "energy_meV_per_magnetic_atom": 38}]}, "structure": {"cell": {"a": 4.734, "b": 6.137, "c": 9.894}, "sites": [["Ti", "2a", 0, 0, 0], ["Ti", "2b", 0.5, 0, 0.2786], ["Ti", "4d", 0, 0.24, 0.7331], ["Ti", "4e", 0.5, 0.2577, 0.0492], ["In", "2a", 0, 0, 0.473], ["Sb", "2b", 0.5, 0, 0.8069]], "relaxed_in": "r²SCAN", "starting_structure": "a calculated one from the Alexandria database"}, "ground_state": {"method": "r²SCAN", "program": "dft", "energy_above_hull_meV_per_atom": 4}, "notes_on_the_results": {"notes": ["By their coarse meshes of k-points, the list's energies can be several meV off.", "Spins are parallel out to 3.63 Å, and opposed in all of the Ti1–Ti2 pairs at 4.45 Å and in none of the Ti1–Ti1 pairs at 4.73 Å. That leaves out the Ti atoms with smaller moments. The spins form alternating (010) layers, 3.1 Å apart.", "This is the lowest state found from ten collinear starts. The list's distances and energies, per magnetic atom, are from rougher runs with fewer k-points, on the structure relaxed from parallel spins. With the two compared states relaxed and with the full k-points, this state lies 25 meV per magnetic atom below parallel spins. The list leaves out further states, from +33 up. The atoms that count as magnetic here are 1/3 of the Ti.", "This order ends lower than in the list, after a relaxation that strains the crystal by up to 1.9% and shifts atoms by up to 0.08 Å."]}}